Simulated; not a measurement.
{"formula": "C14H13NO7", "space_group": "P2_1", "property": "spin–orbit splittings at the band edges", "method": {"name": "r²SCAN with spin–orbit coupling", "program": "dft", "known_error": "In our tests on 11 semiconductors with no atom heavier than tellurium, r²SCAN's split-off energies were typically 5% under the measured ones (in Carrier and Wei, arXiv:cond-mat/0403409), while its gaps are usually too narrow, and its spin splittings have had only one test against measurement (Sakano et al., arXiv:1205.3005)."}, "notes": ["The bands, and so the gap, were made self-consistent with spin–orbit coupling, with no atom moved.", "Coordinates of k are in the reciprocal axes of the conventional cell.", "The remaining notes are on the crystal's structure and ground state.", "In a crystal of molecules, the gap in r²SCAN+rVV10 was typically 35 to 45% narrower than by G₀W₀ in our tests."], "structure": {"cell": {"a": 9.062, "b": 6.905, "c": 10.658, "beta": 101.83}, "sites": [["C", "2a", -0.0098, 0, 0.0795], ["C", "2a", 0.1151, 0.2798, 0.5867], ["C", "2a", 0.1325, 0.008, 0.7236], ["C", "2a", 0.1833, 0.7402, 0.8882], ["C", "2a", 0.2444, 0.8537, 0.7878], ["C", "2a", 0.265, 0.0324, 0.3485], ["C", "2a", 0.2997, 0.1916, 0.2816], ["C", "2a", 0.36, 0.8729, 0.3604], ["C", "2a", 0.3974, 0.1223, 0.9118], ["C", "2a", 0.3964, 0.9401, 0.8422], ["C", "2a", 0.4319, 0.1951, 0.2317], ["C", "2a", 0.4675, 0.3715, 0.1703], ["C", "2a", 0.4861, 0.8664, 0.3057], ["C", "2a", 0.4781, 0.5279, 0.7585], ["H", "2a", 0.0155, 0.226, 0.5211], ["H", "2a", 0.0717, 0.0866, 0.0418], ["H", "2a", 0.0459, 0.8808, 0.1368], ["H", "2a", 0.0973, 0.4466, 0.9981], ["H", "2a", 0.0813, 0.3753, 0.6574], ["H", "2a", 0.1657, 0.0296, 0.3899], ["H", "2a", 0.1902, 0.3554, 0.5357], ["H", "2a", 0.2254, 0.3162, 0.2695], ["H", "2a", 0.2532, 0.7549, 0.7095], ["H", "2a", 0.3711, 0.4633, 0.1316], ["H", "2a", 0.3813, 0.5206, 0.8033], ["H", "2a", 0.4439, 0.2383, 0.683], ["H", "2a", 0.5106, 0.1816, 0.952], ["O", "2a", 0.0013, 0.0202, 0.7297], ["O", "2a", 0.0767, 0.6168, 0.8337], ["O", "2a", 0.2016, 0.1206, 0.6513], ["O", "2a", 0.2301, 0.7558, 1.0025], ["O", "2a", 0.2372, 0.7265, 0.5038], ["O", "2a", 0.2833, 0.2074, 0.9246], ["O", "2a", 0.397, 0.5552, 0.4256], ["N", "2a", 0.3292, 0.7066, 0.4346]], "relaxed_in": "r²SCAN+rVV10", "starting_structure": "a measured one from the Crystallography Open Database"}, "values": {"r²SCAN_gap_without_the_coupling_eV": 2.51, "r²SCAN_gap_with_the_coupling_eV": 2.51, "valence_top_at": "zone-boundary point k = (0.5, 0, 0)", "conduction_bottom_at": "zone-boundary point k = (0.5, 0.5, 0)", "valence_spin_splitting_meV": 0, "valence_spin_splitting_coefficient_α_eV_Å": "under 0.05", "conduction_spin_splitting_meV": 0}, "ground_state": {"method": "r²SCAN+rVV10", "program": "dft", "energy_above_hull_meV_per_atom": 348, "magnetic_order": "none"}, "notes_on_the_results": {"notes": ["Without the coupling, neither edge is a threefold level that lies clear of the other bands, so no split-off energy is given.", "Spins at the valence edge: the band's two branches lie within 1 meV of each other. Near the zone-boundary point k = (0.5, 0, 0) they have no splitting that is linear in k, or one with a coefficient under 0.05 eV Å.", "Spins at the conduction edge: the band's two branches lie within 1 meV of each other. At the zone-boundary point k = (0.5, 0.5, 0) the level is fourfold, or nearly, so no one linear coefficient describes it.", "The remaining notes are on the crystal's structure and ground state.", "Its volume ends 8% smaller and its cell's c ends 8% shorter than in the measured structure from which it began. The calculation leaves out thermal and zero-point expansion."]}, "run_times": {"this_property": ["r²SCAN single point, 2 runs (70 atoms): 9 s (18 k-points) and 19 s (60 k-points) on 16 vCPUs (AMD EPYC).", "r²SCAN single point with band energies, 2 runs (70 atoms, 18 k-points): 19 s (bands at 42 k-points) and 22 s (bands at 45 k-points) on 16 vCPUs (AMD EPYC).", "r²SCAN+SOC single point with band energies (70 atoms, 18 k-points, with a search for the band edges over many further k-points): 2.0 min on 16 vCPUs (AMD EPYC).", "Together these used 51 vCPU-minutes."]}}